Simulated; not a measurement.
{"formula": "CuSnSbSe3", "space_group": "P2_1/m", "property": "dielectric response", "method": {"name": "r²SCAN perturbation theory for the field, and r²SCAN+rVV10 finite displacements for the vibrations, at 0 K", "program": "dft", "known_error": "In our tests against measurements, in r²SCAN, electronic permittivities over 5, in transition metals' compounds, were typically 16% too high (12 crystals)."}, "notes": ["In our tests on crystals that have gaps under 1.5 eV and no Pb or Bi, the electronic permittivity was up to 40% off.", "Our six compounds of Cu had electronic permittivities 15 to 38% too high.", "The indices and the reflectance, at normal incidence, hold well below the gap and above the vibrations, and the polarisability is by Clausius and Mossotti's relation. A single permittivity is a mean over directions, and the single index and the reflectance follow from the mean electronic permittivity. The principal indices are listed lowest first, and the birefringence is their spread.", "Tensors have x along a and y in the plane of a and b, and a Born tensor is that of the atom at its site's listed position, with a row for each direction of the field. An element's sites are numbered in the structure's order.", "The listed frequencies are harmonic, at Γ and transverse, with each degenerate set given once, and a negative one is imaginary. Stability away from Γ wasn't calculated.", "The values leave out spin–orbit coupling.", "The remaining notes are on the crystal's structure and ground state.", "r²SCAN+rVV10 puts Cu's and Ag's filled d levels too high, so such a compound's gap is typically 0.6 to 1.1 eV too narrow, and can close."], "caution": "Some of these results are doubtful; see the notes after them.", "values": {"static_permittivity": null, "electronic_permittivity": 23.4, "ionic_permittivity": null, "refractive_index": 4.84, "principal_refractive_indices": [4.219, 4.882, 5.35], "birefringence": 1.131, "reflectance_below_the_gap": 0.432, "electronic_polarisability_Å3_per_formula_unit": 30.9, "static_permittivity_tensor": null, "electronic_permittivity_tensor": [[23.8, 0, -0.6], [0, 28.6, 0], [-0.6, 0, 17.8]], "born_charges_e": [{"site": "Cu", "mean": 0.62, "tensor": [[0.29, 0, 0.67], [0, 1.07, 0], [0.08, 0, 0.51]]}, {"site": "Sn", "mean": 5.61, "tensor": [[5.16, 0, -1.54], [0, 7.0, 0], [-1.87, 0, 4.68]]}, {"site": "Sb", "mean": 6.47, "tensor": [[5.92, 0, 0.52], [0, 7.82, 0], [1.75, 0, 5.66]]}, {"site": "Se1", "mean": -4.63, "tensor": [[-5.05, 0, -0.8], [0, -6.51, 0], [-0.65, 0, -2.33]]}, {"site": "Se2", "mean": -4.88, "tensor": [[-5.58, 0, 1.28], [0, -5.26, 0], [0.36, 0, -3.79]]}, {"site": "Se3", "mean": -3.19, "tensor": [[-0.73, 0, -0.13], [0, -4.13, 0], [0.33, 0, -4.73]]}], "infrared_active_frequencies_cm-1": [-25, 36, 41, 54, 70, 72, 77, 95, 98, 127, 129, 154, 155, 167, 181], "permittivity_that_each_adds": null, "other_optical_frequencies_cm-1": [-25, 33, 50, 64, 68, 74, 84, 88, 96, 105, 112, 119, 140, 148, 152, 163, 171, 183], "highest_polar_longitudinal_frequency_cm-1": 188}, "structure": {"cell": {"a": 8.389, "b": 4.002, "c": 8.897, "beta": 100.42}, "sites": [["Cu", "2e", 0.0664, 0.25, 0.0781], ["Sn", "2e", 0.1856, 0.25, 0.7679], ["Sb", "2e", 0.6731, 0.25, 0.6396], ["Se", "2e", 0.0996, 0.25, 0.362], ["Se", "2e", 0.5833, 0.25, 0.3305], ["Se", "2e", 0.7689, 0.25, 0.986]], "relaxed_in": "r²SCAN+rVV10", "starting_structure": "a calculated one from the Alexandria database"}, "ground_state": {"method": "r²SCAN+rVV10", "program": "dft", "energy_above_hull_meV_per_atom": 76, "magnetic_order": "none"}, "notes_on_the_results": {"notes": ["The least direct gap is only 0.68 eV in r²SCAN+rVV10, whose gaps are usually too narrow, so the electronic permittivity and the figures that grow with it may be too large. In our tests r²SCAN's ε∞ was 7% above measurement in GaAs, but 29% in Cu₂O, whose band edge has d states.", "The static permittivity is too unsure to count as a result. A vibration at Γ is imaginary, at 25i cm⁻¹, so in r²SCAN+rVV10 the crystal would distort, unless zero-point motion or heat holds it. The ions' response holds only at a minimum. Moving the atoms along the vibration at 25i cm⁻¹ would lower the space group to P-1. From the electrons and the real vibrations alone, the static permittivity would be 75.4 along b, and from 63.8 to 227 in the plane of a and c, with a mean of 122. That leaves out a polar vibration that came out imaginary or at zero, so a real crystal's value may be far higher for a field along that vibration's dipole.", "The lowest optical vibration's kinetic energy is 78% Sn and 20% Sb, and the highest one's 59% Se, 23% Sb and 14% Cu.", "The structure's symmetry forbids piezoelectricity."]}, "run_times": {"this_property": ["r²SCAN+rVV10 finite-difference Γ-point phonons with their ground state, 2 runs (12 atoms): 4.6 min (150 k-points) and 16 min (528 k-points) on 16 vCPUs (Intel Xeon).", "r²SCAN DFPT permittivity and Born charges with their ground state (12 atoms, 150 k-points, 312-point k-mesh for the density and further k-points of its own for the field's response): 3.9 min on 16 vCPUs (Intel Xeon).", "Together these used 6.7 vCPU-hours."]}}